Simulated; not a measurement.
{"formula": "LiBH4", "space_group": "Pnma", "property": "relaxed structure and ground state", "method": {"name": "MS2", "program": "VASP 6.6.1", "in_general": "The crystal is relaxed with density functional theory in VASP, a plane-wave PAW code, using MS2, a meta-GGA functional, with spin. DFT starts from a learned potential's guess (PET-MAD or PET-OMat) where that lies near the starting structure, and from the starting structure too where the guess goes far. A few collinear magnetic orders are tried wherever a moment survives, and the relaxation keeps the starting symmetry unless such an order lowers it. All this is at 0 K, for perfectly ordered crystals, without zero-point energy, spin–orbit coupling, a Hubbard U or long-range dispersion forces. VASP gives the energies, forces and stresses, and our own optimiser moves the atoms and the cell, with the stress corrected for the finite cutoff. In our tests, runs on one structure settled in states up to 0.17 eV per atom apart, and volumes were up to 8% too small."}, "values": {"volume_Å3_per_atom": 8.42, "density_g_per_cm3": 0.72, "formation_energy_eV_per_atom": -0.411, "band_gap_eV": 7.68, "least_direct_gap_eV": 7.7, "magnetic_order": "none"}, "structure": {"cell": {"a": 7.11, "b": 4.364, "c": 6.517}, "sites": [["Li", "4c", 0.1564, 0.25, 0.1137], ["B", "4c", 0.3125, 0.25, 0.4277], ["H", "4c", 0.4041, 0.25, 0.2686], ["H", "4c", 0.417, 0.25, 0.5761], ["H", "8d", 0.2109, 0.0251, 0.4287]], "relaxed_in": "MS2", "starting_structure": "a calculated one from the Materials Project", "before_relaxation": {"space_group": "Pnma", "cell": {"a": 6.951, "b": 4.338, "c": 6.62}, "sites": [["Li", "4c", 0.1598, 0.25, 0.1091], ["B", "4c", 0.3035, 0.25, 0.4283], ["H", "4c", 0.3998, 0.25, 0.2741], ["H", "4c", 0.4082, 0.25, 0.5756], ["H", "8d", 0.199, 0.0253, 0.4274]]}}, "notes_on_the_results": {"notes": ["Relaxed LiBH₄: space group Pnma, 24 atoms in the primitive cell, 8.42 Å³ per atom, 0.72 g/cm³", "Neighbours: Li has 9 H at 1.95 to 2.31 Å. B has 4 H at 1.22 Å. H1 has 1 B at 1.22 Å and 2 Li at 1.95 and 2.03 Å. H2 has 1 B at 1.22 Å and 3 Li (1 at 2.10 and 2 at 2.26 Å). H3 has 1 B at 1.22 Å and 2 Li at 1.95 and 2.31 Å. The shortest Li–B distance is 2.33 Å and Li–Li 3.45 Å.", "Formation energy: −0.411 eV per atom, from bcc Li (space group Im-3m), α-rhombohedral B (space group R-3m) and H₂ molecules.", "Magnetism: no moments survive from a start with parallel spins.", "Band gap (MS2): 7.68 eV, indirect, from Γ to a point near k = (0, 0, 0.17). At their nearest, the two edges' k-points lie 0.16 Å⁻¹ apart. The least direct gap is 7.70 eV, at a point near k = (0, 0, 0.08). Here k is in the reciprocal axes of the conventional cell."]}, "run_times": {"this_calculation": ["VASP, MS2 single point, 2 runs (24 atoms): 2.4 min (24 k-points, spin-polarised, light settings) and 2.5 min (90 k-points) on 4 vCPUs (AMD EPYC).", "The learned potential PET-OMat, finite-difference Hessian to precondition DFT's relaxation (24 atoms): 10 s on 4 vCPUs (Intel Xeon).", "VASP, MS2 relaxation (24 atoms, 24 k-points, 4 steps): 3.0 min on 16 vCPUs (AMD EPYC).", "VASP, MS2 single point with band energies (24 atoms, 48 k-points, bands at 99 k-points): 11 min on 4 vCPUs (AMD EPYC).", "Together these used 1.8 vCPU-hours."]}}